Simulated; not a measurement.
{"formula": "Ag2CdSiTe3Se", "space_group": "Cm", "property": "Seebeck coefficient against doping and temperature", "of": {"carriers": "holes"}, "method": {"name": "Boltzmann equation at a constant relaxation time, on HSE06's bands with spin–orbit coupling, as our own script fitted them to its levels and r²SCAN's", "program": "The DFT code and BoltzTraP2 26.3.1", "known_error": "In our tests on 16 doped crystals with gaps under 1 eV in r²SCAN, it missed 66 measured coefficients by 20 μV/K in the median, and nine in ten by under 70."}, "notes": ["BoltzTraP2 interpolated the bands from 326 k-points that symmetry leaves distinct, and misses further points near the edges by about 1 meV.", "Each mass is that of one parabolic band with as many holes and the same conductivity or Seebeck coefficient.", "The values without an axis are for grains of all orientations side by side. In so low a symmetry the axes are the conductivity's principal ones, which are found anew at each doping and temperature.", "While one sign of carrier conducts, the coefficient depends on how the relaxation time changes with energy, and not on its length. The second set of values has scattering in proportion to the density of states, which in doped crystals missed measurements by more, nearly always falling short, and sometimes had the wrong sign.", "Doping only moves the Fermi level in the static crystal's bands, which is crude at 10²¹ per cm³. Phonon drag and polarons are left out, and whether the crystal can be so doped or so heated isn't calculated.", "The remaining notes are on the crystal's structure and ground state.", "r²SCAN+rVV10 puts Cu's and Ag's filled d levels too high, so such a compound's gap is typically 0.6 to 1.1 eV too narrow, and can close.", "With spin–orbit coupling a gap in r²SCAN+rVV10 is usually too narrow, so it needn't be nearer the real one than the gap without."], "caution": "Some of these results are doubtful; see the notes after them.", "values": {"net_doping_per_cm3": [1e+18, 1e+19, 1e+20, 1e+21], "seebeck_coefficient_microvolt_per_K": {"300 K": [400, 221, 116, 57], "600 K": [570, 378, 215, 97], "900 K": [651, 467, 281, 125]}, "seebeck_coefficient_with_scattering_by_density_of_states_microvolt_per_K": {"300 K": [304, 122, 23, 18], "600 K": [431, 238, 83, 37], "900 K": [392, 323, 148, 56]}, "seebeck_coefficient_by_axis_microvolt_per_K": {"best conducting": {"300 K": [394, 214, 110, 62], "600 K": [562, 370, 212, 98], "900 K": [652, 463, 279, 122]}, "second": {"300 K": [427, 247, 122, 45], "600 K": [583, 388, 212, 87], "900 K": [642, 462, 273, 120]}, "third": {"300 K": [394, 220, 133, 54], "600 K": [587, 395, 233, 104], "900 K": [658, 487, 300, 142]}}, "conductivity_over_relaxation_time_1e18_per_ohm_m_s": {"300 K": [0.069, 0.64, 4.8, 35], "600 K": [0.049, 0.48, 4.3, 33], "900 K": [0.04, 0.39, 3.7, 30]}, "conductivity_over_relaxation_time_by_axis_1e18_per_ohm_m_s": {"best conducting": {"300 K": [0.14, 1.3, 9.0, 66], "600 K": [0.093, 0.91, 7.9, 62], "900 K": [0.074, 0.73, 6.9, 56]}, "second": {"300 K": [0.037, 0.36, 3.3, 20], "600 K": [0.032, 0.31, 2.9, 19], "900 K": [0.026, 0.26, 2.4, 18]}, "third": {"300 K": [0.029, 0.26, 2.0, 18], "600 K": [0.021, 0.21, 2.0, 17], "900 K": [0.019, 0.19, 1.8, 16]}}, "undoped_seebeck_coefficient_microvolt_per_K": {"600 K": -506, "900 K": -354}, "undoped_seebeck_coefficient_with_scattering_by_density_of_states_microvolt_per_K": {"600 K": -835, "900 K": -558}, "undoped_seebeck_coefficient_by_axis_microvolt_per_K": {"best conducting": {"600 K": -264, "900 K": -199}, "second": {"600 K": -734, "900 K": -498}, "third": {"600 K": -615, "900 K": -427}}, "undoped_conductivity_over_relaxation_time_1e18_per_ohm_m_s": {"600 K": 0.00016, "900 K": 0.0086}, "undoped_conductivity_over_relaxation_time_by_axis_1e18_per_ohm_m_s": {"best conducting": {"600 K": 0.00019, "900 K": 0.011}, "second": {"600 K": 0.00014, "900 K": 0.0077}, "third": {"600 K": 0.00013, "900 K": 0.0074}}, "undoped_carriers_of_each_sign_per_cm3": {"600 K": 670000000000000.0, "900 K": 4.4e+16}, "fermi_level_below_the_valence_band_top_eV": {"300 K": [-0.05, 0.02, 0.12, 0.29], "600 K": [-0.19, -0.06, 0.07, 0.28], "900 K": [-0.36, -0.18, 0.01, 0.25]}, "conductivity_mass_in_electron_masses": {"300 K": [0.41, 0.44, 0.59, 0.81], "600 K": [0.58, 0.59, 0.66, 0.86], "900 K": [0.72, 0.72, 0.76, 0.93]}, "seebeck_mass_in_electron_masses": {"300 K": [0.48, 0.53, 0.93, 1.9], "600 K": [0.91, 0.94, 1.2, 1.7], "900 K": [1.2, 1.3, 1.4, 1.6]}, "highest_power_factor_over_relaxation_time_1e10_W_per_m_K2_s": {"300 K": 12, "600 K": 32, "900 K": 49}, "doping_at_that_power_factor_per_cm3": {"300 K": 9e+20, "600 K": 7e+20, "900 K": 7e+20}, "seebeck_coefficient_at_that_power_factor_microvolt_per_K": {"300 K": 62, "600 K": 114, "900 K": 148}, "with_a_coefficient_of_at_least_100_microvolt_per_K": {"highest_power_factor_over_relaxation_time_1e10_W_per_m_K2_s": {"300 K": 7.7}, "doping_at_that_power_factor_per_cm3": {"300 K": 2e+20}, "seebeck_coefficient_at_that_power_factor_microvolt_per_K": {"300 K": 100}}, "gap_of_these_bands_eV": 1.01}, "structure": {"cell": {"a": 8.649, "b": 8.768, "c": 7.509, "beta": 124.24}, "sites": [["Ag", "4b", 0, 0.2339, 0], ["Cd", "2a", 0.508, 0, 0.4807], ["Si", "2a", 0.0165, 0, 0.4788], ["Te", "2a", 0.6615, 0, 0.2288], ["Te", "4b", 0.1205, 0.2275, 0.7269], ["Se", "2a", 0.1258, 0, 0.262]], "relaxed_in": "r²SCAN+rVV10", "starting_structure": "a calculated one from the Open Quantum Materials Database"}, "ground_state": {"method": "r²SCAN+rVV10", "program": "dft", "energy_above_hull_meV_per_atom": 41, "magnetic_order": "none"}, "notes_on_the_results": {"notes": ["The bands are r²SCAN's, corrected by a fit to HSE06's own levels at 38 k-points. Near the edges the fit misses a point that is left out of it by about 2 meV, on average.", "The bands have a gap of 1.01 eV, against a gap of 0.59 eV in r²SCAN with spin–orbit coupling.", "Within 0.3 eV of their top, the valence bands have maxima at Γ (one valley), at a point near k = (0.99, 0.01, −0.55) (one valley, in one spin–orbit branch, 0.10 eV lower) and at Γ (one valley, 0.19 eV lower). Here k is in the reciprocal axes of the conventional cell. Valleys with a barrier of under 15 meV between them count as one. Where the coupling parts the spins, a valley that is named for a point may lie beside it.", "The undoped crystal's own electrons and holes change the coefficient by 10 μV/K or more up to 10¹⁸ per cm³ at 900 K, and the second set's often at heavier doping and lower temperature too. Those values hang on the gap, and on giving electrons and holes the same relaxation time.", "The undoped values hang on the gap, and the coefficient above all on the assumption that electrons and holes have the same relaxation time. At 600 and 900 K they hold only for a perfect crystal, since a real one's defects can outnumber so few carriers. At 600 K the coefficient can be tens of μV/K off, since the sums count no state over 18 kT from the Fermi level. At 300 K the gap is too wide for the sums to give them.", "The highest power factor is sought among the dopings of 10¹⁷ to 10²¹ per cm³ that give the coefficient the carriers' own sign, and leave the Fermi level within 0.5 eV of the gap. At 300 K its coefficient is under 100 μV/K in size, so the carriers' own conduction of heat would leave a poor thermoelectric."]}, "run_times": {"this_property": ["r²SCAN single point, 2 runs (8 atoms): 8 s (36 k-points) and 24 s (180 k-points) on 4 vCPUs (AMD EPYC).", "r²SCAN single point with band energies (8 atoms, 100 k-points, bands at 178 k-points): 10 s on 16 vCPUs (AMD EPYC).", "r²SCAN single point with band energies, 2 runs (8 atoms, 100 k-points): 17 s (bands at 15 k-points) and 18 s (bands at 29 k-points) on 4 vCPUs (AMD EPYC).", "r²SCAN+SOC single point with band energies, 8 runs (8 atoms, 75 k-points): from 20 s (bands at 4 k-points) to 51 s (bands at 86 k-points) on 16 vCPUs (AMD EPYC), summing to 5.2 min.", "Gaussian-process model of a hybrid's correction to the bands, 3 runs: 1 to 2 s each on 4 vCPUs (AMD EPYC), summing to 5 s.", "HSE06+SOC single point with band energies, 2 runs (8 atoms, 16 k-points, light settings): 3.6 min (bands at 12 k-points) and 4.5 min (bands at 18 k-points) on 16 vCPUs (AMD EPYC).", "BoltzTraP2, band interpolation and Boltzmann transport (8 atoms, 10 bands, 326 irreducible k-points): 24 s on 4 vCPUs (AMD EPYC).", "BoltzTraP2, band interpolation and search for valleys (8 atoms, 10 bands, 326 irreducible k-points): 18 s on 4 vCPUs (AMD EPYC).", "Together these used 3.7 vCPU-hours."]}}